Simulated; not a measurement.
{"formula": "SnHPO4", "space_group": "P2_1/c", "property": "relaxed structure and formation energy", "method": {"name": "r²SCAN+rVV10", "program": "dft", "known_error": "On layered crystals in our tests, it missed measured formation enthalpies by 0.08 eV per atom and volumes by 1.9% on average. Its competing phases and elements may have used any of our builds. Put on one zero, their energies agreed within 0.13 meV per atom in nine of ten, but about one magnetic run in fifty ended in another state."}, "notes": ["The values with spin–orbit coupling rest on a further run, with no atom moved. All the others leave it out.", "The hull is built from a list of measured and predicted phases of these elements, in the same method. Most of those were relaxed by a learned potential and then loosely by DFT, which in a few left the potential's cell as it was.", "A label such as O1 counts that element's sites, in the structure's order.", "Our list of phases has no other structure of this formula, so none was compared.", "The gap in r²SCAN+rVV10 is typically 20 to 30% too narrow, by our tests."], "structure": {"cell": {"a": 4.595, "b": 13.431, "c": 5.753, "beta": 98.37}, "sites": [["Sn", "4e", 0.0609, 0.1552, 0.119], ["H", "4e", 0.4118, 0.0131, 0.7093], ["P", "4e", 0.4184, 0.6506, 0.9251], ["O", "4e", 0.186, 0.7183, 0.7864], ["O", "4e", 0.3127, 0.2135, 0.4658], ["O", "4e", 0.3039, 0.59, 0.1151], ["O", "4e", 0.4878, 0.0805, 0.7699]], "relaxed_in": "r²SCAN+rVV10", "before_relaxation": {"source": "a measured one from the Crystallography Open Database", "space_group": "P2_1/c", "cell": {"a": 4.608, "b": 13.603, "c": 5.823, "beta": 98.76}, "sites": [["Sn", "4e", 0.0511, 0.1575, 0.1093], ["H", "4e", 0.412, 0.0139, 0.7021], ["P", "4e", 0.4286, 0.6511, 0.936], ["O", "4e", 0.1958, 0.7181, 0.8011], ["O", "4e", 0.3027, 0.2129, 0.4566], ["O", "4e", 0.3172, 0.5913, 0.1237], ["O", "4e", 0.4807, 0.0822, 0.7565]]}}, "values": {"formation_energy_eV_per_atom": -1.905, "energy_above_hull_meV_per_atom": 0, "cohesive_energy_eV_per_atom": 4.87, "band_gap_eV": 3.71, "gap_is_direct": true, "least_direct_gap_eV": 3.71, "density_g_per_cm3": 4.06, "volume_Å3_per_atom": 12.55, "magnetic_order": "none", "formation_energy_with_spin_orbit_eV_per_atom": -1.9, "band_gap_with_spin_orbit_eV": 3.68, "least_direct_gap_with_spin_orbit_eV": 3.68, "dimensions_of_bonding": 2, "is_polar": false, "nearest_neighbours_Å": {"H–O": 1.01, "P–O": 1.52, "Sn–O": 2.16}, "neighbours": {"Sn": "5 O at 2.16 to 2.58 Å", "H": "1 O at 1.01 Å, facing 1 O at 1.54 Å (O–H···O 179°)", "P": "4 O at 1.52 to 1.57 Å", "O1": "1 P at 1.53 Å and 2 Sn at 2.16 and 2.58 Å", "O2": "1 P at 1.55 Å and 2 Sn at 2.29 and 2.35 Å", "O3": "1 P at 1.52 Å and 1 Sn at 2.58 Å (P–O–Sn 125°)", "O4": "1 H at 1.01 Å and 1 P at 1.57 Å"}, "shortest_distances_of_other_pairs_Å": {"Sn–Sn": 3.84}, "lowest_mixture_of_other_formulas": [{"formula": "Sn3(PO4)2", "space_group": "P2_1/c", "share_of_atoms": 0.464, "formation_energy_eV_per_atom": -2.028, "structure_is_from": "the Materials Project"}, {"formula": "(H3PO4)2·H2O", "space_group": "P2_1/c", "share_of_atoms": 0.339, "formation_energy_eV_per_atom": -1.559, "structure_is_from": "the Materials Project"}, {"formula": "Sn2P2O7", "space_group": "P-1", "share_of_atoms": 0.196, "formation_energy_eV_per_atom": -2.099, "structure_is_from": "the Materials Project"}], "energy_above_that_mixture_meV_per_atom": -22}, "measured": ["Measured at an unlisted temperature: a = 4.608 Å, b = 13.603 Å, c = 5.823 Å and β = 98.76° (Schroeder and Prince, Acta Crystallographica B 32, 3309, 1976; COD 2107313). The relaxed volume is 2.6% smaller. In the measured cell, the relaxed fractional coordinates put every atom within 0.10 Å of its measured place.", "Measured: density 4 g/cm³.", "Measured: volume 12.88 Å³/atom (diffraction)."], "notes_on_the_results": {"notes": ["DFT reaches this structure both by itself and after a learned potential has taken the relaxation's first steps. No distortion of lower symmetry was looked for, except any that an order of spins or orbitals brings, so the crystal may be unstable against one.", "Through its 5 O, Sn shares edges with 2 Sn, and corners with 5 P. Through its 4 O, P shares corners with 5 Sn.", "The strongest bonds, judged by their lengths, form layers, and the shortest contact between those is H–O at 1.54 Å. Between atoms other than H it is O–O at 2.56 Å.", "The formation energy is relative to grey Sn, H₂ molecules, black P (measured enthalpies usually start from red P or else from white P, which lies higher) and O₂ molecules.", "No moments survive from a start with parallel spins.", "The band gap is direct, at the zone-boundary point k = (0.5, 0, 0). Here k is in the reciprocal axes of the conventional cell."]}, "run_times": {"relaxation_and_ground_state": ["r²SCAN+rVV10 single point, 2 runs (28 atoms, 24 k-points, spin-polarised): 9 to 11 s each on 16 vCPUs (AMD EPYC).", "r²SCAN+rVV10 single point (28 atoms, 18 k-points): 14 s on 4 vCPUs (AMD EPYC).", "r²SCAN+rVV10 relaxation, 4 runs (28 atoms): from 13 s (18 k-points, 6 steps) to 25 s (24 k-points, 15 steps) on 16 vCPUs (AMD EPYC), summing to 70 s.", "r²SCAN+rVV10 single point with band energies, 2 runs (28 atoms, 30 k-points): 8 s (bands at 17 k-points) and 14 s (bands at 72 k-points) on 16 vCPUs (AMD EPYC).", "r²SCAN+rVV10+SOC single point with band energies (28 atoms, 18 k-points, bands at 12 k-points): 21 s on 16 vCPUs (AMD EPYC).", "Together these used 36 vCPU-minutes."]}}